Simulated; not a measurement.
{"formula": "Nb3Ir", "space_group": "Pm-3n", "property": "the elastic constants, and the bulk, shear and Young's moduli, in a hybrid", "method": {"name": "small strains in a hybrid, starting from the crystal as relaxed in HSEsol", "program": "dft", "run_in": "HSEsol", "as_run": ["The DFT code strained the relaxed crystal in HSEsol. Its stresses are corrected for a coarse k-mesh by runs of r²SCAN. r²SCAN has next to no gap there, so that correction is rough."], "in_general": "The crystal is strained slightly along each independent direction, in the hybrid that relaxed it and its own magnetic order. Each cell's atoms are relaxed on a coarse k-mesh, and r²SCAN's change of stress on a fine one corrects for that, except in a magnetic or correlated insulator, or where a strain nearly closes r²SCAN's gap. The moduli are Hill's means at 0 K. The DFT code relaxes the crystal and each strained cell's atoms, and gives the stresses. Our own scripts combine them and fit the constants.", "caveats": ["Those differ slightly, which adds to the error of any difference between the runs, and can by itself fail a check."]}, "caution": "Some of these results are doubtful; see the notes after them.", "structure": {"cell": {"a": 5.099}, "sites": [["Nb", "6c", 0.25, 0, 0.5], ["Ir", "2a", 0, 0, 0]], "relaxed_in": "HSEsol", "starting_structure": "a measured one from the Crystallography Open Database"}, "values": {"bulk_modulus_in_GPa": 256, "shear_modulus_in_GPa": 127, "Young's_modulus_in_GPa": 327}, "notes_on_the_results": {"notes": ["The DFT code strained the relaxed crystal in HSEsol. Its stresses are corrected for a coarse k-mesh by runs of r²SCAN. r²SCAN has next to no gap there, so that correction is rough.", "Elastic constants in GPa (atoms relaxed under strains of about 2%): C₁₁ = 504, C₁₂ = 132, C₄₄ = 98.0.", "A polycrystal, by Hill's mean: bulk modulus 256 GPa, shear modulus 127 GPa, Young's modulus 327 GPa, Poisson's ratio 0.29.", "With 128 k-points on the coarse mesh in place of 125, the bulk and shear moduli are 255 and 126 GPa, and single strains' stiffnesses move by up to 2%.", "Held at the hybrid's lattice and not its own, and with its atoms relaxed, r²SCAN gives a bulk modulus of 263 GPa and a shear modulus of 118 GPa."], "on_the_method": {"caveats": ["With 128 k-points on the coarse mesh in place of 125, the bulk and shear moduli are 255 and 126 GPa, and single strains' stiffnesses move by up to 2%."]}}, "run_times": {"this_calculation": ["r²SCAN relaxation in a fixed cell for the elastic constants, 3 runs (8 atoms, 13×13×13 k-mesh): from 13 s (1 step) to 44 s (4 steps) on 16 vCPUs, summing to 1.7 min.", "HSEsol relaxation in a fixed cell for the elastic constants, 2 runs (8 atoms, 5×5×5 k-mesh): 1.9 min (3 steps) and 2.1 min (4 steps) on 16 vCPUs.", "r²SCAN single point for the elastic constants, 4 runs (8 atoms): from 6 s (5×5×5 k-mesh) to 8 s (128 k-points) on 4 vCPUs (Intel Xeon), summing to 28 s.", "r²SCAN single point for the elastic constants, 2 runs (8 atoms, 13×13×13 k-mesh): 10 to 11 s each on 16 vCPUs (AMD EPYC).", "HSEsol single point for the elastic constants, 2 runs (8 atoms, 128 k-points): 36 to 38 s each on 16 vCPUs (AMD EPYC).", "Together these used 2.0 vCPU-hours."]}}